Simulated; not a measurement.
{"formula": "TlHgCl3", "space_group": "Pnma", "property": "relaxed structure and ground state", "method": {"name": "BEEF-vdW", "program": "VASP 6.6.1", "in_general": "The crystal is relaxed with density functional theory in VASP, a plane-wave PAW code, using BEEF-vdW, a nonlocal van der Waals functional that was trained on molecules, solids and surfaces, with spin. DFT starts from a learned potential's guess (PET-MAD or PET-OMat) where that lies near the starting structure, and from the starting structure too where the guess goes far. A few collinear magnetic orders are tried wherever a moment survives, and the relaxation keeps the starting symmetry unless such an order lowers it. All this is at 0 K, for perfectly ordered crystals, without zero-point energy, spin–orbit coupling or a Hubbard U. VASP gives the energies, forces and stresses, and our own optimiser moves the atoms and the cell, with the stress corrected for the finite cutoff.", "caveats": ["Spin–orbit coupling, which is left out, may narrow this gap. In our tests on 202 insulators with thallium, pooled over methods from PBE and r²SCAN to hybrids and G₀W₀, it took 0.15 eV off the gap in the median, and up to 1.0."]}, "structure": {"cell": {"a": 10.115, "b": 4.591, "c": 14.444}, "sites": [["Tl", "4c", 0.0318, 0.25, 0.152], ["Hg", "4c", 0.3329, 0.25, 0.9568], ["Cl", "4c", 0.2421, 0.25, 0.8047], ["Cl", "4c", 0.3456, 0.25, 0.5215], ["Cl", "4c", 0.4455, 0.25, 0.1022]], "relaxed_in": "BEEF-vdW", "starting_structure": "a calculated one from the Materials Project", "before_relaxation": {"space_group": "Pnma", "cell": {"a": 9.248, "b": 4.37, "c": 14.073}, "sites": [["Tl", "4c", 0.048, 0.25, 0.1662], ["Hg", "4c", 0.3273, 0.25, 0.9534], ["Cl", "4c", 0.2277, 0.25, 0.7953], ["Cl", "4c", 0.3445, 0.25, 0.5162], ["Cl", "4c", 0.4571, 0.25, 0.1034]]}}, "values": {"volume_Å3_per_atom": 33.53, "density_g_per_cm3": 5.06, "formation_energy_eV_per_atom": -0.906, "band_gap_eV": 2.91, "least_direct_gap_eV": 2.92, "magnetic_order": "none"}, "notes_on_the_results": {"notes": ["Relaxed TlHgCl₃: space group Pnma, 20 atoms in the primitive cell, 33.53 Å³ per atom, 5.06 g/cm³", "Neighbours: Tl has 6 Cl (3 at 3.14 to 3.22 and 3 at 3.65 to 3.66 Å) [2 more Cl at 3.92 Å]. Hg has 4 Cl (1 at 2.38, 1 at 2.39 and 2 at 3.07 Å, the nearest two 174° apart) [HgCl₄, with angles of 91, 93, 97 and 174°; 2 more Cl at 3.32 Å]. Cl1 has 1 Hg at 2.38 Å and 2 Tl at 3.65 Å. Cl2 has 2 Hg at 3.07 Å and 3 Tl (1 at 3.14 and 2 at 3.22 Å). Cl3 has 1 Hg at 2.39 Å and 1 Tl at 3.66 Å (Hg–Cl–Tl 165°).", "The strongest bonds, judged by their lengths, form chains, and the shortest contact between those is Hg–Cl at 3.32 Å.", "Formation energy: −0.906 eV per atom, from hcp Tl (space group P6_3/mmc), fcc Hg (space group Fm-3m, not its usual form; BEEF-vdW hardly binds mercury, so this is a much expanded insulator, and not the metal) and Cl₂ molecules.", "Magnetism: no moments survive from a start with parallel spins.", "Band gap (BEEF-vdW): 2.91 eV, indirect, from a point near k = (0.17, 0, 0) to the zone-boundary point k = (0, 0, 0.5). At their nearest, the two edges' k-points lie 0.24 Å⁻¹ apart. The least direct gap is 2.92 eV, at a point near k = (0.15, 0, 0.38). Spin–orbit coupling, which is left out, may narrow this gap. In our tests on 202 insulators with thallium, pooled over methods from PBE and r²SCAN to hybrids and G₀W₀, it took 0.15 eV off the gap in the median, and up to 1.0. Here k is in the reciprocal axes of the conventional cell."]}, "run_times": {"this_calculation": ["VASP, BEEF-vdW single point (20 atoms, 8 k-points, spin-polarised, light settings): 1.9 min on 32 vCPUs (AMD EPYC).", "The learned potential PET-OMat, finite-difference Hessian to precondition DFT's relaxation, 3 runs (20 atoms): 12 to 13 s each on 4 vCPUs (AMD EPYC), summing to 38 s.", "VASP, BEEF-vdW relaxation, 3 runs (20 atoms): from 5.9 min (8 k-points, 3 steps) to 12 min (8 k-points, 9 steps) on 32 vCPUs (AMD EPYC), summing to 27 min.", "VASP, BEEF-vdW single point with band energies (20 atoms, 16 k-points, bands at 81 k-points): 10 min on 32 vCPUs (AMD EPYC).", "Together these used 21 vCPU-hours."]}}